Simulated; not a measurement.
{"formula": "RbK4Pu3O12", "space_group": "Im-3m", "property": "effective masses", "method": {"name": "r²SCAN without spin–orbit coupling or phonons, as the bare bands' conductivity masses, averaged over each edge's carriers at 300 K", "program": "The DFT code and BoltzTraP2 26.3.1"}, "notes": ["The distance to the next band is the least at one k-point, among the states within 0.1 eV of the edge.", "The masses are averaged over magnetic domains.", "A density-of-states mass is that of one band with both spins which would hold as many carriers.", "The moments are held in their order, which a real crystal may have lost at 300 K. Another order, even of nearly the same energy, can halve or double a heavy mass.", "In reality an actinide's 5f bands are much changed by spin–orbit coupling and by correlation, which are left out, so the figures for any edge that is made of them are only a rough guide.", "The remaining notes are on the crystal's structure and ground state.", "A partly filled 5f shell has several states in r²SCAN, and a calculation can end in one that is up to 0.1 eV per atom above the lowest, with another gap and another ranking of the magnetic orders.", "r²SCAN puts the filled 5f levels of plutonium too high and the empty ones too low, so the real gap may be much wider than r²SCAN's, as it was by 1.5 to 2 eV in our tests of three dioxides.", "The ground state's two gaps alone don't show whether spin–orbit coupling has inverted the bands.", "With spin–orbit coupling a gap in r²SCAN is usually too narrow, unless the bands are inverted, so it needn't be nearer the real one than the gap without.", "r²SCAN can choose the wrong magnetic order, or give one to a crystal that really has none."], "caution": "Some of these results are doubtful; see the notes after them.", "structure": {"cell": {"a": 8.736}, "sites": [["Rb", "2a", 0, 0, 0], ["K", "8c", 0.25, 0.25, 0.25], ["Pu", "6b", 0, 0.5, 0.5], ["O", "12d", 0.25, 0, 0.5], ["O", "12e", 0.2919, 0, 0]], "relaxed_in": "r²SCAN", "starting_structure": "a calculated one from the Alexandria database"}, "values": {"electron_mass_mₑ": 2.0, "electron_density_of_states_mass_mₑ": 1.2, "effective_density_of_conduction_states_at_300_K_per_cm3": 3.4e+19, "conduction_bottom_at": "Γ", "distance_to_the_next_conduction_band_of_its_spin_eV": 0.45, "distance_to_the_conduction_bottom_of_the_other_spin_eV": 0.44, "hole_mass_mₑ": 5.0, "hole_density_of_states_mass_mₑ": 4.0, "effective_density_of_valence_states_at_300_K_per_cm3": 2e+20, "valence_top_at": "P", "distance_to_the_next_valence_band_of_its_spin_eV": 0.01, "distance_to_the_valence_top_of_the_other_spin_eV": 0.9}, "ground_state": {"method": "r²SCAN", "program": "dft", "energy_above_hull_meV_per_atom": 29, "magnetic_order": "ferrimagnetic"}, "notes_on_the_results": {"notes": ["Spin–orbit coupling, which is left out, takes much of r²SCAN's gap, so the real masses may be far from these, and even several times lighter.", "The gap of these bands, 0.33 eV, is well under HSE06's, 2.23, so their edges may be other states than the real ones, or have other shapes.", "The remaining notes are on the crystal's structure and ground state.", "The ground state's moments on plutonium are the spins alone, without the orbital moments that spin–orbit coupling brings. The real moments on plutonium, and their order, may be quite different, or they may vanish.", "A distortion to a lower symmetry shifts atoms by up to 0.08 Å, which is averaged out in the structure that is given."], "on_the_method": {"known_error": "We have no test on magnets or on bands as narrow as its holes', whose masses depend strongly on the functional, and whose real carriers often hop as small polarons."}}, "run_times": {"this_property": ["r²SCAN single point with band energies, 5 runs (20 atoms, 5×5×5 k-mesh, spin-polarised): from 25 s (bands at 3 k-points) to 2.4 min (bands at 320 k-points) on 16 vCPUs (Intel Xeon), summing to 6.3 min.", "BoltzTraP2, band interpolation and Boltzmann transport (20 atoms, 7 bands, 148 irreducible k-points): 4 s on 4 vCPUs (Intel Xeon).", "Together these used 1.7 vCPU-hours."]}}